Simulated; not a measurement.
{"formula": "ZrW2O8", "space_group": "P2_13", "property": "relaxed structure and ground state", "method": {"name": "SCAN", "program": "VASP 6.6.1", "in_general": "The crystal is relaxed with density functional theory in VASP, a plane-wave PAW code, using SCAN, a meta-GGA functional, with spin. DFT starts from a learned potential's guess (PET-MAD or PET-OMat) where that lies near the starting structure, and from the starting structure too where the guess goes far. A few collinear magnetic orders are tried wherever a moment survives, and the relaxation keeps the starting symmetry unless such an order lowers it. All this is at 0 K, for perfectly ordered crystals, without zero-point energy, spin–orbit coupling, a Hubbard U or long-range dispersion forces. VASP gives the energies, forces and stresses, and our own optimiser moves the atoms and the cell, with the stress corrected for the finite cutoff."}, "values": {"volume_Å3_per_atom": 17.62, "density_g_per_cm3": 5.03, "formation_energy_eV_per_atom": -2.652, "band_gap_eV": 4.18, "least_direct_gap_eV": 4.25, "magnetic_order": "none"}, "structure": {"cell": {"a": 9.187}, "sites": [["Zr", "4a", 0.2516, 0.2516, 0.2516], ["W", "4a", 0.59, 0.59, 0.59], ["W", "4a", 0.8495, 0.8495, 0.8495], ["O", "4a", 0.4826, 0.4826, 0.4826], ["O", "4a", 0.7407, 0.7407, 0.7407], ["O", "12b", 0.0359, 0.8068, 0.8161], ["O", "12b", 0.0443, 0.3034, 0.1861]], "relaxed_in": "SCAN", "starting_structure": "a measured one from the Crystallography Open Database", "before_relaxation": {"space_group": "P2_13", "cell": {"a": 9.155}, "sites": [["Zr", "4a", 0.2515, 0.2515, 0.2515], ["W", "4a", 0.5913, 0.5913, 0.5913], ["W", "4a", 0.8509, 0.8509, 0.8509], ["O", "4a", 0.4833, 0.4833, 0.4833], ["O", "4a", 0.7414, 0.7414, 0.7414], ["O", "12b", 0.0381, 0.8058, 0.82], ["O", "12b", 0.0427, 0.3026, 0.1883]]}}, "measured": ["Measured at an unlisted temperature: a = 9.155 Å (Acta Crystallographica C 51, 2210, 1995; COD 1000396). The relaxed volume is 1.1% larger. In the measured cell, the relaxed fractional coordinates put every atom within 0.05 Å of its measured place."], "notes_on_the_results": {"notes": ["Relaxed ZrW₂O₈: space group P2_13, 44 atoms in the primitive cell, 17.62 Å³ per atom, 5.03 g/cm³", "Neighbours: Zr has 6 O (3 at 2.05 and 3 at 2.11 Å) [ZrO₆ octahedron]. W1 has 5 O (1 at 1.71, 3 at 1.81 and 1 at 2.40 Å). W2 has 4 O (1 at 1.73 and 3 at 1.78 Å) [WO₄ tetrahedron]. O1 has 1 W at 1.71 Å. O2 has 2 W at 1.73 and 2.40 Å (180° apart). O3 and O4 have 1 W at 1.78 to 1.81 Å and 1 Zr at 2.05 to 2.11 Å (W–O–Zr 155 to 173°). The shortest Zr–W distance is 3.76 Å.", "Formation energy: −2.652 eV per atom, from ω-Zr (space group P6/mmm; SCAN puts this form 15 meV per atom lower than hcp Zr), bcc W (space group Im-3m) and O₂ molecules.", "Magnetism: no moments survive from a start with parallel spins.", "Band gap (SCAN): 4.18 eV, indirect, from R to a point near k = (0.43, 0, 0). The least direct gap is 4.25 eV, at a point near k = (0.43, 0, 0). Here k is in the reciprocal axes of the conventional cell."]}, "run_times": {"this_calculation": ["The learned potential PET-MAD, first guess at the structure, which DFT may not use (44 atoms): 13 s on 4 vCPUs (Intel Xeon).", "VASP, SCAN single point (44 atoms, 2×2×2 k-mesh, spin-polarised, light settings): 2.0 h on 4 vCPUs (AMD EPYC).", "VASP, SCAN single point (44 atoms, 32 k-points): 9.1 min on 16 vCPUs (Intel Xeon).", "The learned potential PET-OMat, finite-difference Hessian to precondition DFT's relaxation (44 atoms): 11 s on 4 vCPUs (Intel Xeon).", "VASP, SCAN relaxation (44 atoms, 2×2×2 k-mesh, 7 steps): 53 min on 16 vCPUs (Intel Xeon).", "VASP, SCAN single point with band energies (44 atoms, 3×3×3 k-mesh, bands at 87 k-points): 50 min on 16 vCPUs (Intel Xeon).", "Together these used 38 vCPU-hours."]}}